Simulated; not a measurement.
{"formula": "BaH2", "space_group": "Pnma", "property": "Seebeck coefficient against doping and temperature", "of": {"carriers": "holes"}, "method": {"name": "Boltzmann equation at a constant relaxation time, on r²SCAN's bands with spin–orbit coupling", "program": "The DFT code and BoltzTraP2 26.3.1", "known_error": "In our only tests with gaps over 1 eV in r²SCAN, on three oxides and TiCoSb, whose gaps reach 2.2 eV, it fell short of all 14 measured coefficients, typically by a third."}, "notes": ["BoltzTraP2 interpolated the bands from 343 k-points that symmetry leaves distinct, and misses further points near the edges by about 3 meV.", "Each mass is that of one parabolic band with as many holes and the same conductivity or Seebeck coefficient.", "The values without an axis are for grains of all orientations side by side.", "While one sign of carrier conducts, the coefficient depends on how the relaxation time changes with energy, and not on its length. The second set of values has scattering in proportion to the density of states, which in doped crystals missed measurements by more, nearly always falling short, and sometimes had the wrong sign.", "The highest power factor is sought among the dopings of 10¹⁷ to 10²¹ per cm³ that give the coefficient the carriers' own sign, and leave the Fermi level within 0.5 eV of the gap.", "Doping only moves the Fermi level in the static crystal's bands, which is crude at 10²¹ per cm³. Phonon drag and polarons are left out, and whether the crystal can be so doped or so heated isn't calculated.", "The remaining notes are on the crystal's structure and ground state.", "The gap in r²SCAN is typically 20 to 30% too narrow, by our tests."], "caution": "The crystal's structure or ground state is in some doubt; see the notes after the results.", "values": {"net_doping_per_cm3": [1e+18, 1e+19, 1e+20, 1e+21], "seebeck_coefficient_microvolt_per_K": {"300 K": [614, 416, 221, 62], "600 K": [689, 491, 294, 113], "900 K": [734, 536, 338, 150]}, "seebeck_coefficient_with_scattering_by_density_of_states_microvolt_per_K": {"300 K": [583, 386, 196, 38], "600 K": [654, 456, 259, 71], "900 K": [691, 493, 295, 101]}, "seebeck_coefficient_by_axis_microvolt_per_K": {"a": {"300 K": [622, 424, 232, 78], "600 K": [711, 513, 316, 133], "900 K": [757, 559, 361, 170]}, "b": {"300 K": [616, 418, 222, 63], "600 K": [692, 494, 297, 120], "900 K": [741, 543, 346, 160]}, "c": {"300 K": [611, 413, 218, 55], "600 K": [678, 480, 282, 94], "900 K": [715, 517, 319, 125]}}, "conductivity_over_relaxation_time_1e18_per_ohm_m_s": {"300 K": [0.018, 0.18, 1.7, 16], "600 K": [0.016, 0.16, 1.6, 15], "900 K": [0.015, 0.15, 1.4, 13]}, "conductivity_over_relaxation_time_by_axis_1e18_per_ohm_m_s": {"a": {"300 K": [0.0045, 0.045, 0.45, 5.1], "600 K": [0.0047, 0.047, 0.47, 5.0], "900 K": [0.0047, 0.047, 0.47, 4.6]}, "b": {"300 K": [0.028, 0.28, 2.8, 26], "600 K": [0.027, 0.27, 2.7, 25], "900 K": [0.024, 0.24, 2.4, 22]}, "c": {"300 K": [0.02, 0.2, 2.0, 17], "600 K": [0.018, 0.18, 1.7, 15], "900 K": [0.015, 0.15, 1.4, 12]}}, "fermi_level_below_the_valence_band_top_eV": {"300 K": [-0.12, -0.06, 0.0, 0.14], "600 K": [-0.3, -0.18, -0.05, 0.12], "900 K": [-0.49, -0.31, -0.13, 0.09]}, "conductivity_mass_in_electron_masses": {"300 K": [1.6, 1.6, 1.6, 1.8], "600 K": [1.7, 1.7, 1.7, 1.9], "900 K": [1.9, 1.9, 2.0, 2.2]}, "seebeck_mass_in_electron_masses": {"300 K": [2.6, 2.5, 2.5, 2.1], "600 K": [2.3, 2.3, 2.3, 2.1], "900 K": [2.2, 2.2, 2.1, 2.0]}, "highest_power_factor_over_relaxation_time_1e10_W_per_m_K2_s": {"300 K": 9.5, "600 K": 21, "900 K": 30}, "doping_at_that_power_factor_per_cm3": {"300 K": 2e+20, "600 K": 5e+20, "900 K": 8e+20}, "seebeck_coefficient_at_that_power_factor_microvolt_per_K": {"300 K": 157, "600 K": 162, "900 K": 171}, "gap_of_these_bands_eV": 3.3}, "structure": {"cell": {"a": 6.806, "b": 4.147, "c": 7.867}, "sites": [["Ba", "4c", 0.2394, 0.25, 0.1136], ["H", "4c", 0.3545, 0.25, 0.4292], ["H", "4c", 0.4712, 0.25, 0.8197]], "relaxed_in": "r²SCAN", "starting_structure": "a measured one from the Crystallography Open Database"}, "ground_state": {"method": "r²SCAN", "program": "dft", "energy_above_hull_meV_per_atom": 0, "magnetic_order": "none"}, "notes_on_the_results": {"notes": ["The bands have a gap of 3.30 eV, against a gap of 3.30 eV without spin–orbit coupling.", "Within 0.3 eV of their top, the valence bands have maxima at a point near k = (0.25, 0, 0) (2 valleys) and at Γ (one valley, 0.21 eV lower). Here k is in the reciprocal axes of the conventional cell. Valleys with a barrier of under 15 meV between them count as one.", "The remaining notes are on the crystal's structure and ground state.", "Learned potentials relaxed some other structures of this formula and put them higher, and DFT didn't calculate them, so one may still be lower."]}, "run_times": {"this_property": ["r²SCAN+SOC single point with band energies, 4 runs (12 atoms, 54 k-points): from 10 s (bands at 40 k-points) to 23 s (bands at 185 k-points) on 16 vCPUs (Intel Xeon), summing to 59 s.", "BoltzTraP2, band interpolation and Boltzmann transport (12 atoms, 13 bands, 343 irreducible k-points): 17 s on 4 vCPUs (AMD EPYC).", "BoltzTraP2, band interpolation and search for valleys (12 atoms, 13 bands, 343 irreducible k-points): 10 s on 4 vCPUs (AMD EPYC).", "Together these used 18 vCPU-minutes."]}}